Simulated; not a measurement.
{"formula": "Mn5Co3", "space_group": "Cmmm", "property": "surface energy and work function", "of": {"face": "(1 1 0)", "terminations": ["2 Mn, with Co at 1.17 Å beneath it as cut", "Co, with Mn at 0.09 Å beneath it as cut"]}, "method": {"name": "r²SCAN on a slab", "program": "dft", "known_error": "In our r²SCAN tests on four faces of Fe and Ni, work functions were 0.25 to 1.0 eV too low, and Fe's mean surface energy matched measurement; other magnets' are untested."}, "notes": ["The slab was started in the crystal's magnetic order, and no other was tried at the face.", "The surface stress is rough: in our test on one face of a metal, it went from 0.8 to 1.9 N/m with the mesh and the thickness.", "The moments are sizes, for each element's outermost atoms, however deep those lie. Each is within a sphere whose radius is about 0.4 of its atom's shortest bond, so a change in that bond at the face changes the value by that alone.", "The cut breaks 38.9 Mn–Co (2.51 to 2.93 Å), 29.2 Mn–Mn (2.52 to 2.93 Å) and 4.9 Co–Co (2.93 Å) bonds per nm², for the two new faces together.", "The slab's two sides differ, so its energy and stress are their means, and any pair of numbers is in the order of the terminations.", "The slab is bare and stoichiometric. A learned potential (PET-OMat) chose its cut and starting positions, from which r²SCAN relaxed it, with its middle held. A reconstruction may have been missed, and no other thickness was tried.", "The remaining notes are on the crystal's structure and ground state.", "r²SCAN puts the magnetic metals Cr, Fe and Co too low in energy beside many of their compounds, so one that has been made can seem unstable, most of all where that element is among its competing phases.", "r²SCAN can give a metal moments that are too large, or that the real one lacks, and can choose the wrong order.", "r²SCAN's large moments on Mn made several metals' volumes over 5% too large in our tests."], "caution": "The crystal's structure or ground state is in some doubt; see the notes after the results.", "structure": {"cell": {"a": 8.179, "b": 5.862, "c": 4.084}, "sites": [["Mn", "2a", 0, 0, 0], ["Mn", "4e", 0.25, 0.25, 0], ["Mn", "4j", 0, 0.2642, 0.5], ["Co", "2b", 0.5, 0, 0], ["Co", "4h", 0.2458, 0, 0.5]], "relaxed_in": "r²SCAN", "starting_structure": "a calculated one from the Alexandria database", "slab": {"atoms": 24, "thickness_A": 14.3, "surface_cell": {"a": 4.08, "b": 5.03, "gamma": 90.0}}}, "values": {"mean_surface_energy_J_per_m2": 2.39, "work_function_eV": [4.01, 4.16], "mean_tensile_surface_stress_averaged_over_directions_N_per_m": 0.7, "outer_atoms_move_out_from_slab_middle_A": [{"Mn": -0.02}, {"Co": -0.12}], "moment_within_spheres_of_topmost_atoms_μB": [{"Mn": 3.79, "Co": 1.57}, {"Mn": 3.75, "Co": 1.82}], "their_moment_within_spheres_in_the_crystal_μB": [{"Mn": 3.35, "Co": 1.53}, {"Mn": 3.28, "Co": 1.53}]}, "ground_state": {"method": "r²SCAN", "program": "dft", "energy_above_hull_meV_per_atom": 53, "magnetic_order": "ferrimagnetic"}, "notes_on_the_results": {"notes": ["Another cut of this face gives 2.48 J/m².", "The remaining notes are on the crystal's structure and ground state.", "The crystal's relaxation moved far from the starting structure."]}, "run_times": {"this_property": ["The learned potential PET-OMat, first guess at the structure, which DFT may not use (8 atoms): 10 s on 4 vCPUs (Intel Xeon).", "The learned potential PET-OMat, screening and relaxations of candidate slabs, 3 runs (at most 96 atoms): from 23 s (1 face) to 2.7 min (12 faces) on 16 vCPUs (AMD EPYC), summing to 4.0 min.", "r²SCAN relaxation in a fixed cell, 2 runs (24 atoms, spin-polarised, cell with vacuum, 6 steps): 2.4 min (63 k-points) and 4.4 min (64 k-points) on 4 vCPUs.", "r²SCAN relaxation in a fixed cell, 2 runs (spin-polarised, cell with vacuum): 89 s (24 atoms, 72 k-points, 5 steps) and 2.9 min (48 atoms, 40 k-points, 6 steps) on 16 vCPUs.", "r²SCAN single point, 2 runs (24 atoms, spin-polarised, cell with vacuum): 2.9 min (121 k-points) and 5.4 min (140 k-points) on 4 vCPUs.", "r²SCAN single point, 2 runs (spin-polarised): 57 s (8 atoms, 2,156 k-points) and 2.8 min (24 atoms, 154 k-points, cell with vacuum) on 16 vCPUs (Intel Xeon).", "r²SCAN single point (48 atoms, 77 k-points, spin-polarised, cell with vacuum): 7 s on one H100 GPU.", "r²SCAN single point, 2 runs (spin-polarised): 25 s (8 atoms, 2,240 k-points) and 44 s (16 atoms, 1,078 k-points) on 16 vCPUs (AMD EPYC).", "r²SCAN single point (8 atoms, 1,936 k-points, spin-polarised): 49 s on 4 vCPUs (Intel Xeon 6975P-C).", "Together these used 4.6 vCPU-hours and 7 s of an H100.", "These runs were for 4 cuts of its faces together."]}}